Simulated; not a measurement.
{"formula": "YInO3", "space_group": "Pnma", "property": "surface energy and band edges", "of": {"face": "(0 0 1)", "termination": "O, with 2 O at 0.93 Å and Y at 1.83 Å beneath it as cut"}, "method": {"name": "r²SCAN on a slab, with HSE06 for the band edges that are marked so", "program": "dft", "known_error": "In our tests on ten faces, ionisation energies were on average 0.4 eV off in HSE06 and 0.8 in r²SCAN, and up to 1.1 and 1.7 too low (MgO), and seven faces' affinities 0.3 and 0.4 eV off on average, and up to 0.9 and 1.2; the surface energy is untested."}, "notes": ["The band edges are the crystal's own, and leave out the face's states in the gap.", "The cut isn't flat, but goes round some atoms.", "The cut breaks 17.0 In–O (2.13 to 2.21 Å) and 12.7 Y–O (2.31 to 2.56 Å) bonds per nm², for the two new faces together.", "The slab is bare and stoichiometric. A learned potential (PET-OMat) chose its cut and starting positions, from which r²SCAN relaxed it, with its middle held. A reconstruction may have been missed.", "The remaining notes are on the crystal's structure and ground state.", "The gap in r²SCAN is typically 20 to 30% too narrow, by our tests."], "caution": "Some of these results are doubtful; see the notes after them.", "structure": {"cell": {"a": 5.808, "b": 8.118, "c": 5.484}, "sites": [["Y", "4c", 0.0649, 0.25, 0.477], ["In", "4a", 0, 0, 0], ["O", "4c", 0.4309, 0.25, 0.6431], ["O", "8d", 0.1914, 0.5745, 0.6873]], "relaxed_in": "r²SCAN", "starting_structure": "a calculated one from the Materials Cloud three-dimensional crystals database, as copied in the data set Massive Atomic Diversity", "slab": {"atoms": 60, "thickness_A": 16.5, "surface_cell": {"a": 5.81, "b": 8.12, "gamma": 90.0}}}, "values": {"surface_energy_J_per_m2": 1.44, "ionisation_energy_eV": 5.79, "electron_affinity_eV": 2.36, "ionisation_energy_hse06_eV": 6.35, "electron_affinity_hse06_eV": 2.07, "gap_at_face_eV": 2.41, "empty_surface_states_below_conduction_bottom_eV": 1.02, "tensile_surface_stress_averaged_over_directions_N_per_m": 4.6, "outer_atoms_move_out_from_slab_middle_A": {"O": -1.06}}, "ground_state": {"method": "r²SCAN", "program": "dft", "energy_above_hull_meV_per_atom": 44, "magnetic_order": "none"}, "notes_on_the_results": {"notes": ["Relaxing forms new In–O bonds of 2.21 Å in place of severed ones.", "It moves O atoms by up to 2.4 Å, so the values are of a face that has rearranged, and may no longer end as it was cut.", "Another cut of this face gives 1.48 J/m².", "The remaining notes are on the crystal's structure and ground state.", "Another structure of this formula, a measured one (COD 4031663) in space group P6_3cm, lies 40 meV per atom below the crystal."]}, "run_times": {"this_property": ["The learned potential PET-OMat, first guess at the structure, which DFT may not use (20 atoms): 13 s on 4 vCPUs (AMD EPYC).", "The learned potential PET-OMat, screening and relaxations of candidate slabs, 3 runs (at most 128 atoms): from 3.3 min (1 face) to 12 min (13 faces) on 16 vCPUs (AMD EPYC), summing to 19 min.", "r²SCAN relaxation in a fixed cell, 8 runs (6 k-points, cell with vacuum): from 19 s (40 atoms, 4 steps) to 85 s (120 atoms, 7 steps) on 16 vCPUs (AMD EPYC), summing to 4.8 min.", "r²SCAN single point, 7 runs (cell with vacuum): from 18 s (80 atoms, 4 k-points) to 43 s (120 atoms, 6 k-points) on 16 vCPUs (AMD EPYC), summing to 3.4 min.", "r²SCAN single point, 8 runs: from 14 s (20 atoms, 60 k-points) to 77 s (40 atoms, 12 k-points, cell with vacuum) on 4 vCPUs (Intel Xeon), summing to 5.9 min.", "r²SCAN single point with band energies, 4 runs (cell with vacuum): from 57 s (60 atoms, 12 k-points, bands at 22 k-points) to 86 s (120 atoms, 6 k-points, bands at 17 k-points) on 16 vCPUs (AMD EPYC), summing to 4.5 min.", "r²SCAN single point with band energies, 2 runs (20 atoms, bands at 1 k-point): 5 s (24 k-points) and 5 s (36 k-points) on 4 vCPUs (AMD EPYC).", "HSE06 single point with band energies (20 atoms, 24 k-points, bands at 1 k-point): 18 s on 16 vCPUs (AMD EPYC).", "HSE06 single point (80 atoms, 4 k-points, cell with vacuum): 38 min on 32 vCPUs (AMD EPYC).", "HSE06 single point, 3 runs (40 atoms, 6 k-points, cell with vacuum): 4.9 to 7.4 min each on 16 vCPUs (AMD EPYC), summing to 19 min.", "Together these used 35 vCPU-hours.", "These runs were for 4 cuts of its faces together."]}}